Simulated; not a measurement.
{"formula": "Na3Fe2(PO4)3", "space_group": "C2/c", "property": "magnetic ground state among collinear orders", "method": {"name": "r²SCAN+U (U = 2.5 eV on Fe)", "program": "dft", "known_error": "On oxides and halides with a U in our tests, it told rightly whether a magnet has a net moment or is an antiferromagnet in 158 of 184, missed measured ordered moments by 0.3 μB on average, and gave an order to 10 of 11 that really have none. Its competing phases and elements may have used one too. Put on one zero, their energies agreed within 0.13 meV per atom in nine of ten, but about one magnetic run in fifty ended in another state."}, "notes": ["The moments are spins alone, and a site's is that within a sphere whose radius is about 0.4 of its atom's shortest bond.", "A label such as O1 counts that element's sites, in the structure's order.", "In our tests on oxides, the gap in r²SCAN with a U missed measured ones by 0.5 eV on average, and was about as often too wide as too narrow."], "caution": "Some of these results are doubtful; see the notes after them.", "values": {"magnetic_order": "antiferromagnetic", "kind_of_order_is_decided_in_this_method": true, "net_moment_μB_per_formula_unit": 0.0, "site_moments_μB": {"Fe": [4.0, -4.0], "O1": [0.09, -0.09], "O2": [0.06, -0.06], "O3": [0.05, -0.05], "O4": [0.06, -0.06], "O5": [0.07, -0.07], "O6": [0.05, -0.05]}, "list_of_orders": [{"order": "the ground state's order (spins opposed in all of the Fe–Fe pairs at 4.40 Å, none at 5.04 Å and none at 5.12 Å)", "energy_meV_per_magnetic_atom": -21}, {"order": "spins opposed in none of the Fe–Fe pairs at 4.40 Å, all at 5.04 Å and all at 5.12 Å", "energy_meV_per_magnetic_atom": -19.5}, {"order": "spins opposed in all of the Fe–Fe pairs at 4.40 Å, none at 5.04 Å and all at 5.12 Å", "energy_meV_per_magnetic_atom": -14.7}, {"order": "spins opposed in none of the Fe–Fe pairs at 4.40 Å, all at 5.04 Å and none at 5.12 Å", "energy_meV_per_magnetic_atom": -14.3}, {"order": "parallel spins", "energy_meV_per_magnetic_atom": 0}]}, "structure": {"cell": {"a": 15.149, "b": 8.778, "c": 8.814, "beta": 125.65}, "sites": [["Na", "4c", 0.25, 0.25, 0], ["Na", "8f", 0.1784, 0.0695, 0.2412], ["Fe", "8f", 0.1027, 0.2557, 0.5573], ["P", "4e", 0, 0.955, 0.25], ["P", "8f", 0.1495, 0.4017, 0.2625], ["O", "8f", 0.0421, 0.3315, 0.1037], ["O", "8f", 0.073, 0.0552, 0.4247], ["O", "8f", 0.0785, 0.1419, 0.7343], ["O", "8f", 0.1574, 0.4253, 0.7481], ["O", "8f", 0.1686, 0.3682, 0.4503], ["O", "8f", 0.2383, 0.3262, 0.2518]], "relaxed_in": "r²SCAN+U (U = 2.5 eV on Fe)", "starting_structure": "a calculated one from the Materials Project"}, "ground_state": {"method": "r²SCAN+U", "program": "dft", "energy_above_hull_meV_per_atom": 0}, "notes_on_the_results": {"notes": ["By their coarse meshes of k-points, the list's energies can be several meV off.", "Spins are opposed in all of the Fe–Fe pairs at 4.40 Å and in none at 5.04 Å. The spins form alternating (112) layers, 1.4 Å apart.", "This is the lowest state found from 11 collinear starts. The list's distances and energies, per Fe, are from rougher runs with fewer k-points, on the structure relaxed from parallel spins. With the full k-points, and relaxed only where that promised a gain, this state lies 21 meV per Fe below parallel spins. Relaxing this order promised next to no gain, so its structure is the one to which the parallel start relaxed. The list leaves out further states, from −11.9 up."]}}